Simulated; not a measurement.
{"formula": "Sc5Sb4Te", "space_group": "I4/m", "property": "surface energy and work function", "of": {"face": "(1 0 0)", "termination": "ScSb, with ScSb at 0.89 Å and ScTe at 1.83 Å beneath it as cut"}, "method": {"name": "r²SCAN+rVV10 on a slab", "program": "our DFT code", "known_error": "In our r²SCAN tests, work functions were 0.2 eV too low on average and up to 0.7 (37 faces of 16 crystals), and five elements' mean surface energies within 21% of measurement; compounds' are untested."}, "notes": ["The surface stress is rough: in our test on one face of a metal, it went from 0.8 to 1.9 N/m with the mesh and the thickness.", "The cut breaks 11.1 Sc–Sb (2.91 to 2.92 Å) and 3.7 Sc–Te (2.99 Å) bonds per nm², for the two new faces together.", "The slab is bare and stoichiometric. A learned potential (PET-OMat) chose its cut and starting positions, from which r²SCAN+rVV10 relaxed it. A reconstruction may have been missed, and no other thickness was tried.", "The values leave out spin–orbit coupling."], "values": {"surface_energy_J_per_m2": 0.91, "work_function_eV": 4.01, "tensile_surface_stress_averaged_over_directions_N_per_m": 1.0, "outer_atoms_move_out_from_slab_middle_A": {"Sc": -0.14, "Sb": 0.16}}, "structure": {"cell": {"a": 9.265, "c": 5.855}, "sites": [["Sc", "2a", 0, 0, 0], ["Sc", "8h", 0.194, 0.3985, 0], ["Sb", "8h", 0.1018, 0.7014, 0], ["Te", "2b", 0, 0, 0.5]], "relaxed_in": "r²SCAN+rVV10", "starting_structure": "a guess, made by putting other elements into another crystal's structure, and relaxing or resizing it with learned potentials", "slab": {"atoms": 30, "thickness_A": 13.9, "surface_cell": {"a": 5.85, "b": 9.27, "gamma": 90.0}}}, "ground_state": {"method": "r²SCAN+rVV10", "program": "our DFT code", "energy_above_hull_meV_per_atom": 2, "magnetic_order": "none"}, "notes_on_the_results": {"notes": ["Another cut of this face gives 0.91 J/m².", "The remaining notes are on the crystal's structure and ground state.", "An estimate puts this formula's other structure higher. It rests on a stored DFT result in VASP's r²SCAN, shifted by a fit to the scale of our DFT code's r²SCAN+rVV10. Only the shift depends on a structure that a learned potential relaxed."]}, "run_times": {"this_property": ["The learned potential PET-OMat, first guess at the structure, which DFT may not use (10 atoms): 9 s on 4 vCPUs (AMD EPYC).", "The learned potential PET-OMat, screening and relaxations of candidate slabs, 4 runs (at most 112 atoms): from 26 s (1 face) to 2.3 min (14 faces) on 16 vCPUs, summing to 4.3 min.", "Our DFT code, r²SCAN+rVV10 relaxation in a fixed cell, 5 runs (cell with vacuum): from 26 s (30 atoms, 28 k-points, 4 steps) to 1.8 min (40 atoms, 21 k-points, 4 steps) on 16 vCPUs, summing to 5.3 min.", "Our DFT code, r²SCAN+rVV10 single point, 10 runs: from 16 s (10 atoms, 10×10×10 k-mesh) to 95 s (60 atoms, 30 k-points, cell with vacuum) on 16 vCPUs (AMD EPYC), summing to 8.7 min.", "Together these used 4.9 vCPU-hours.", "These runs were for 5 cuts of its faces together."]}}